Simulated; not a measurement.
{"formula": "K3Na2AuP2", "space_group": "P6_3/mmc", "property": "band gap", "method": {"name": "HSE06, without phonons or spin–orbit coupling, but for the values that name the coupling", "program": "dft", "known_error": "In our tests on 150 semiconductors to which it gave 1 to 4 eV, HSE06 missed the measured gap by 0.3 eV on average, and was up to about 1 eV too narrow in ionic ones."}, "notes": ["The change that spin–orbit coupling makes to the gap is from HSE06 made self-consistent with it.", "In our tests on 16 gaps under 4 eV, HSE06 with the coupling was 0.2 eV narrower than measured on average, and it can be 1 eV narrower in an ionic crystal."], "values": {"band_gap_eV": 1.25, "gap_type": "direct", "valence_top_at": "Γ", "conduction_bottom_at": "Γ", "least_direct_gap_eV": 1.25, "band_gap_with_spin_orbit_eV": 1.2, "least_direct_gap_with_spin_orbit_eV": 1.2}, "structure": {"cell": {"a": 5.271, "c": 18.795}, "sites": [["K", "2c", "1/3", "2/3", 0.25], ["K", "4f", "1/3", "2/3", 0.0497], ["Na", "4e", 0, 0, 0.1445], ["Au", "2d", "1/3", "2/3", 0.75], ["P", "4f", "1/3", "2/3", 0.6237]], "relaxed_in": "r²SCAN+rVV10", "starting_structure": "a calculated one, made by putting other elements into a structure from the Materials Project or the Crystallography Open Database and relaxing it with the learned potential PET-OMat"}, "ground_state": {"method": "r²SCAN+rVV10", "program": "dft", "energy_above_hull_meV_per_atom": 18, "band_gap_eV": 0.94, "band_gap_with_spin_orbit_eV": 0.88, "magnetic_order": "none"}, "run_times": {"this_property": ["HSE06 single point with band energies (16 atoms, 50 k-points, bands at 2 k-points): 30 s on 16 vCPUs (AMD EPYC).", "HSE06 single point (16 atoms, 16 k-points): 15 s on 16 vCPUs (Intel Xeon).", "HSE06+SOC single point (16 atoms, 16 k-points): 48 s on 16 vCPUs (Intel Xeon).", "Together these used 25 vCPU-minutes."]}}